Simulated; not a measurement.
{"material": "amorphous Si₈₀N₁₁H₉ at 2.501 g/cm³", "family": "covalent amorphous films", "design": {"base": "Si", "second": "H", "second_percent": 9, "third": "N", "third_percent": 11, "fourth": null, "fourth_percent": 0, "packing": 105}, "nominal_atomic_percent": {"H": 9.0, "N": 11.0, "Si": 80.0}, "method": "One cell of this glass, which learned potentials quenched from the melt and DFT then relaxed. One cell's values scatter about the glass's. Springs hindered gas molecules from forming while it was hot, and where there is Si they also hinder any O from bonding to C or H. The density is an input. So fast a quench leaves far more dangling bonds than a real film has, and the composition may really crystallise or unmix. VASP then calculated the cells in r²SCAN+rVV10 at one k-point, without spin. A cell counts as relaxed if no force is over 0.15 eV/Å. A learned potential proposes how the ions follow a strain or a field, and directions in which it slides are pinned. That can leave one cell's modulus a fifth too high. The moduli are Voigt's averages, an upper bound. Neighbours are counted within 0.4 Å of the sum of their covalent radii but not across four-membered rings, and their means are over the atoms other than hydrogen. The mean bond length averages each kind of bond's median, and leaves out bonds to hydrogen. The formation energy is from the elements' crystals and molecules, whose runs had their own cutoff and k-meshes, with no correction. The electrons' responses are plain r²SCAN's. The spectrum is of independent electrons on a finer mesh, with the empty bands raised by HSE06's shift. The index is at 633 nm, from ε∞ in a finite field, with that spectrum's dispersion. A defect's absorption can pull a cell's index below √ε∞.", "check_against_measurements": {"summary": "Against measurements on deposited films, at their measured densities, this method's mean error, and its root-mean-square error in a change, were: Young's modulus 15% high and 31% (9 cases, and 4 with no value); index 31% high and 76% (10 cases, and 7 with no value); dielectric constant κ 4% low and 23% (13 cases, and 1 with no value). Over amorphous materials of all sorts, they were 1% high and 2% for 50 bond lengths, and 1% high and 13% for 53 coordination numbers. The index did no better than predicting no change. No formation energy or thermal conductivity was compared.", "properties": {"Young's modulus": {"bar": "missed, with an error in a change of 31%, against a bar of 22% and 143% for predicting no change", "least_change_taken_as_resolved": "37%"}, "dielectric constant κ": {"bar": "missed, with an error in a change of 23%, against a bar of 15% and 40% for predicting no change", "least_change_taken_as_resolved": "27%"}, "mean bond length": {"bar": "missed, with an error in a change of 2.7% among films, against a bar of 2% and 22% for predicting no change", "least_change_taken_as_resolved": "4%"}, "mean coordination number": {"bar": "missed, with an error in a change of 13% (15% among films), against a bar of 10% and 69% for predicting no change", "least_change_taken_as_resolved": "17%"}}, "failed": {"refractive index": "an error in a change of 76%, against a bar of 3.5% and 18% for predicting no change"}}, "atoms_in_the_cell": {"H": 10, "N": 12, "Si": 88}, "density_g_per_cm3": 2.501, "youngs_modulus_gpa": 117.775, "mean_coordination": 3.9, "mean_bond_length_angstrom": 2.234, "formation_energy_ev_per_atom": 0.096, "pressure_gpa": 3.364, "bulk_modulus_gpa": 88.083, "shear_modulus_gpa": 46.108, "failures": [], "structure_from_the_learned_potential": {"cubic_cell_side_angstrom": 12.072, "positions_angstrom": {"H": [[0.081, 8.159, 2.324], [7.35, 5.291, 8.602], [6.76, 2.665, 6.607], [9.931, 3.61, 0.421], [4.624, 9.108, 7.535], [6.204, 8.348, 2.945], [11.244, 3.94, 8.317], [2.508, 2.611, 4.023], [11.173, 3.799, 6.012], [6.192, 3.838, 4.625]], "N": [[2.672, 7.207, 7.461], [10.271, 1.931, 3.032], [6.707, 3.264, 10.003], [5.96, 8.196, 3.932], [8.794, 3.152, 8.136], [2.154, 9.23, 1.134], [8.588, 11.959, 4.255], [7.981, 4.833, 5.983], [9.146, 2.249, 5.593], [9.288, 4.728, 10.25], [7.56, 2.186, 3.176], [7.296, 2.685, 0.485]], "Si": [[7.266, 8.443, 0.032], [5.249, 7.367, 9.72], [4.931, 1.074, 4.988], [11.287, 4.633, 4.786], [1.571, 2.726, 9.311], [4.492, 0.973, 8.428], [3.429, 2.413, 0.614], [8.976, 7.864, 7.992], [3.669, 5.089, 3.534], [7.668, 1.451, 1.611], [1.286, 1.765, 3.938], [8.0, 4.157, 9.281], [5.976, 11.763, 1.713], [3.587, 9.071, 10.069], [1.21, 9.548, 11.755], [2.281, 0.561, 9.144], [7.449, 10.8, 3.61], [8.417, 9.372, 1.863], [7.603, 5.626, 2.789], [10.896, 4.746, 9.537], [9.251, 4.858, 11.98], [6.444, 5.661, 6.171], [8.725, 8.59, 10.276], [2.053, 10.277, 6.579], [9.996, 0.904, 1.631], [10.335, 10.666, 1.994], [10.674, 6.495, 0.827], [8.332, 0.391, 9.959], [5.698, 6.325, 4.016], [1.906, 6.925, 5.925], [9.738, 1.751, 8.664], [8.887, 1.607, 4.05], [2.741, 5.665, 10.456], [4.802, 3.69, 2.023], [11.496, 2.402, 10.134], [2.224, 5.8, 1.864], [3.799, 6.501, 0.279], [0.463, 1.527, 6.124], [2.462, 11.494, 11.135], [10.298, 1.215, 6.448], [11.618, 3.066, 3.014], [2.568, 8.306, 4.193], [0.803, 11.839, 7.616], [11.619, 6.772, 5.768], [7.078, 4.441, 0.791], [4.596, 9.393, 4.311], [1.55, 7.977, 2.188], [6.862, 1.92, 11.077], [4.3, 11.568, 3.35], [9.21, 7.3, 2.421], [3.696, 6.15, 8.366], [3.775, 2.428, 6.556], [6.059, 6.387, 11.8], [9.772, 10.681, 10.434], [3.313, 3.476, 10.624], [7.365, 11.141, 8.273], [4.397, 10.149, 6.491], [0.506, 5.445, 11.017], [9.769, 11.277, 5.367], [11.025, 9.847, 4.078], [1.987, 11.864, 2.95], [1.936, 4.75, 5.202], [6.758, 8.957, 8.953], [4.705, 11.194, 10.25], [1.67, 3.254, 7.007], [5.759, 11.97, 6.832], [6.933, 7.802, 6.936], [7.513, 8.822, 4.934], [5.995, 2.669, 3.717], [11.384, 10.834, 12.048], [9.206, 10.092, 7.259], [9.762, 7.811, 4.614], [4.943, 0.825, 11.897], [2.048, 8.621, 8.268], [5.164, 3.107, 9.219], [1.211, 10.164, 4.399], [8.984, 5.371, 4.665], [10.884, 6.593, 7.962], [11.928, 8.383, 9.0], [1.738, 0.782, 0.837], [0.196, 4.754, 1.258], [4.828, 4.404, 7.3], [8.137, 3.219, 6.563], [11.653, 1.106, 12.07], [11.924, 7.697, 11.252], [11.11, 10.54, 8.516], [3.66, 8.799, 0.353], [5.627, 10.082, 0.12]]}}, "structure_relaxed_by_dft": {"cubic_cell_side_angstrom": 12.072, "positions_angstrom": {"H": [[0.121, 8.159, 2.343], [7.331, 5.34, 8.585], [6.71, 2.691, 6.677], [10.052, 3.654, 0.384], [4.62, 9.202, 7.604], [6.191, 8.349, 2.918], [11.308, 3.888, 8.296], [2.526, 2.554, 4.036], [11.114, 3.761, 6.0], [6.192, 3.838, 4.598]], "N": [[2.673, 7.213, 7.472], [10.28, 1.907, 3.069], [6.718, 3.319, 10.011], [5.971, 8.189, 3.915], [8.799, 3.198, 8.137], [2.205, 9.203, 1.149], [8.599, 11.939, 4.252], [7.925, 4.826, 5.954], [9.074, 2.226, 5.621], [9.306, 4.798, 10.223], [7.564, 2.172, 3.167], [7.357, 2.678, 0.471]], "Si": [[7.306, 8.384, 0.026], [5.226, 7.367, 9.727], [4.923, 1.098, 4.96], [11.264, 4.624, 4.798], [1.551, 2.74, 9.378], [4.494, 0.969, 8.492], [3.407, 2.386, 0.64], [8.962, 7.868, 7.968], [3.602, 5.066, 3.577], [7.702, 1.437, 1.604], [1.275, 1.749, 3.939], [8.006, 4.222, 9.274], [6.003, 11.779, 1.683], [3.504, 9.038, 10.139], [1.273, 9.522, 11.755], [2.257, 0.582, 9.139], [7.471, 10.79, 3.569], [8.433, 9.354, 1.853], [7.582, 5.635, 2.742], [10.908, 4.786, 9.448], [9.31, 4.877, 11.959], [6.387, 5.666, 6.151], [8.592, 8.708, 10.171], [2.052, 10.338, 6.584], [10.021, 0.86, 1.671], [10.367, 10.623, 1.969], [10.682, 6.542, 0.796], [8.323, 0.414, 9.932], [5.669, 6.311, 3.978], [1.956, 6.903, 5.922], [9.754, 1.798, 8.686], [8.877, 1.592, 4.066], [2.719, 5.686, 10.512], [4.764, 3.688, 2.038], [11.471, 2.449, 10.204], [2.192, 5.748, 1.882], [3.825, 6.422, 0.357], [0.417, 1.544, 6.116], [2.421, 11.493, 11.105], [10.266, 1.228, 6.463], [11.603, 3.071, 3.036], [2.64, 8.257, 4.179], [0.756, 11.863, 7.629], [11.664, 6.767, 5.717], [7.161, 4.44, 0.767], [4.616, 9.396, 4.323], [1.589, 7.946, 2.194], [6.889, 1.949, 11.053], [4.315, 11.566, 3.33], [9.227, 7.283, 2.429], [3.664, 6.142, 8.414], [3.784, 2.413, 6.563], [6.066, 6.34, 11.834], [9.767, 10.718, 10.43], [3.309, 3.488, 10.661], [7.377, 11.183, 8.218], [4.391, 10.192, 6.505], [0.485, 5.423, 10.987], [9.807, 11.28, 5.358], [11.081, 9.858, 4.067], [1.995, 11.84, 2.964], [1.879, 4.698, 5.265], [6.622, 9.029, 8.873], [4.734, 11.143, 10.316], [1.66, 3.202, 7.075], [5.737, 12.033, 6.828], [6.923, 7.799, 6.918], [7.548, 8.82, 4.922], [5.999, 2.671, 3.694], [11.409, 10.793, 12.021], [9.199, 10.095, 7.224], [9.85, 7.833, 4.581], [4.961, 0.859, 11.888], [2.025, 8.64, 8.251], [5.157, 3.134, 9.246], [1.27, 10.107, 4.401], [8.955, 5.376, 4.652], [10.876, 6.618, 7.901], [11.907, 8.381, 9.007], [1.713, 0.733, 0.846], [0.165, 4.745, 1.226], [4.803, 4.409, 7.323], [8.094, 3.233, 6.58], [11.637, 1.067, 0.007], [11.973, 7.696, 11.244], [11.096, 10.537, 8.511], [3.712, 8.729, 0.387], [5.66, 10.039, 0.157]]}}, "run_times": ["melt and quenches on learned NEPs in LAMMPS, and an anneal on PET-MAD-S 1.6, 6 runs (109 to 110 atoms): 6,757 to 14,583 s each on 4 vCPUs (AMD EPYC).", "r²SCAN+rVV10 relaxation in VASP, 6 runs (109 to 110 atoms): 649 to 1,450 s each on 16 vCPUs (AMD EPYC).", "r²SCAN response to a field in VASP, 3 runs (109 to 110 atoms): 1,205 to 3,228 s each on 16 vCPUs (AMD EPYC, Intel Xeon).", "r²SCAN+rVV10 force constants in VASP, 3 runs (109 to 110 atoms): 844 to 1,434 s each on 16 vCPUs (AMD EPYC).", "r²SCAN+rVV10 elastic constants in VASP, 6 runs (109 to 110 atoms): 748 to 2,935 s each on 16 vCPUs (AMD EPYC, Intel Xeon).", "HSE06 levels in VASP, 4 runs (109 to 110 atoms): 125 to 174 s each on 16 vCPUs (AMD EPYC).", "r²SCAN optical spectrum in VASP, 4 runs (109 to 110 atoms): 558 to 1,126 s each on 16 vCPUs (AMD EPYC).", "r²SCAN response to a field in VASP, with no result: 105 s on 16 vCPUs (AMD EPYC)."]}